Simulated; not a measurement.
{"material": "amorphous SiO₂/largely crystalline HfO₂ with an oxide layer of 75% Ba and 25% V", "family": "dipole layers between amorphous silica and largely crystalline hafnia", "design": {"dopant": "V", "codopant": "Ba", "share": 75}, "added_cations_1e14_per_cm2": {"Ba": 5.44, "V": 1.81}, "method": "Learned potentials made this structure. NEP89 quenched the two films, and PET-MAD relaxed them, and then, with every mass set to 25 u, melted the middle of the stack at 5000 K, held it at 3200 K for 4.5 ps, cooled it to 1400 K in 9 ps and then to 100 K, and relaxed it. r²SCAN at 500 eV (PAW, Γ point, dipole correction) then relaxed it for up to 12 steps, towards 0.12 eV/Å. Atoms tagged 0 stayed where the potentials put them, and those tagged 2 moved as one body. The undoped stacks' and crystalline oxides' values were calculated beforehand in the DFT code, with the same PAW files. A threshold shift is the vacuum step of a blank, which is the same stack with a layer of HfO₂, less this stack's.", "check_against_measurements": "This method missed its check: for six elements, differences between mean shifts were 0.32 V off, where 0.25 was allowed and predicting no change gives 0.44. That supports a large change's direction, and not its size. The other quantities are unchecked. No measured shift was compared for Ba. No measured shift was compared for V.", "limits": "There is no silicon channel, gate metal or fixed charge, and the layer was put at the interface by hand. The potentials have no explicit long-range electrostatics. PET-MAD's energies favour large dipoles more than r²SCAN's do, so it probably exaggerates differences between layers. The slab's free faces can set its gap. The melt's height is fixed by an assumed volume for each oxide, which the added thickness mostly repeats.", "note": "This is one small glass. Its step scatters from glass to glass by 0.6 to 1.2 V, depending on the layer, so only the mean of many is a prediction. A state's shares are as the DFT code divides it among the atoms, and another division would give other shares.", "zero_of_the_shifts": "The blank only adds HfO₂ to HfO₂, which should shift nothing, yet its vacuum step lies 0.26 ± 0.05 V from that of the stack with no layer, for an unknown cause. So the zero of these shifts is unsure by about that much, and those from the blank were mostly more negative than the measured ones.", "threshold_shift_of_all_cells_V": {"mean": -1.229, "standard_error": 0.091, "cells": 128, "mean_from_the_stack_with_no_layer": -0.965}, "r2SCAN": {"vacuum_step_hafnia_less_silica_eV": -1.772, "slab_gap_eV": 3.153, "highest_filled_state_shares": {"Si": 0.04, "O": 0.93, "Hf": 0.0, "Ba": 0.03, "V": 0.0}, "lowest_empty_state_shares": {"Si": 0.0, "O": 0.3, "Hf": 0.04, "Ba": 0.03, "V": 0.64}, "threshold_shift_V": 0.38, "largest_force_left_eV_per_angstrom": 0.075, "dopants": {"Ba": {"effective_coordination_number": 5.31, "oxygen_bond_angstrom": 2.701, "share_of_its_oxygens_on_Si": 0.43, "share_of_its_oxygens_on_Hf": 0.5}, "V": {"effective_coordination_number": 3.87, "oxygen_bond_angstrom": 1.705, "share_of_its_oxygens_on_Si": 0.0, "share_of_its_oxygens_on_Hf": 0.62}}, "Si_O_Si_bridges": 45, "oxygens_on_one_Si": 6, "O_O_bonds": 0}, "structure_from_the_learned_potentials": {"cell_angstrom": [10.5, 10.5, 30.0], "elements": "Si O O O O O O O O O Si Si O Si O O O O O Si O O Si Si Si O O Si O O O O O Si Si Si Si O O O Si O Si O O Si O Si O O O O O O O Si Si O O Si O Si Si O O Si O O O O O Si Hf Hf O Hf Hf O O O Hf O Hf O O O O O O O O O O O Hf Hf O O O O O O O O O O O Hf O O O Hf O Hf Hf O Hf O O Hf O Hf Hf O O Hf O O Hf O O Hf Hf O Hf O O O Hf O Hf O O Hf Ba Ba Ba V Ba O O O O O O Ba O Ba O O O V O", "tags": "0100100000001111101000011001101000111101010101101010101100100110000111101112121222122222222111221122211212211212121112121222111221112121111212211111111111111111111", "positions_angstrom": [[1.001, 0.464, 6.353], [0.062, 0.977, 10.351], [0.733, 9.462, 5.726], [10.414, 1.648, 6.012], [2.867, 9.167, 12.398], [9.079, 9.995, 8.69], [3.467, 5.588, 7.565], [7.79, 6.24, 5.365], [2.524, 7.428, 5.74], [0.857, 7.606, 7.678], [3.625, 1.691, 6.817], [9.263, 5.832, 5.948], [7.258, 1.267, 12.681], [4.263, 9.758, 11.924], [9.633, 2.216, 12.411], [7.655, 3.999, 12.257], [6.965, 6.495, 11.786], [1.061, 4.887, 7.915], [0.969, 8.673, 14.242], [0.24, 6.236, 8.308], [2.949, 3.075, 7.303], [9.174, 3.035, 8.045], [0.988, 7.881, 6.076], [6.92, 4.983, 11.171], [4.232, 3.427, 10.633], [4.939, 6.402, 5.417], [7.831, 2.153, 5.987], [0.513, 2.097, 11.452], [0.137, 6.449, 9.888], [4.55, 7.909, 7.497], [4.924, 2.115, 10.011], [6.599, 3.22, 8.045], [0.977, 0.293, 7.959], [2.572, 4.368, 8.178], [8.04, 2.381, 11.929], [0.096, 10.327, 9.237], [0.281, 7.754, 10.897], [7.394, 8.994, 10.542], [10.41, 6.859, 5.355], [5.453, 8.638, 12.207], [3.802, 6.824, 6.532], [7.953, 2.353, 10.278], [9.294, 2.764, 6.421], [7.759, 4.84, 9.777], [5.089, 1.95, 6.149], [6.356, 7.863, 11.105], [5.374, 4.532, 11.018], [7.906, 3.385, 9.022], [5.851, 2.986, 18.162], [3.947, 0.714, 8.05], [4.304, 0.674, 12.684], [9.305, 6.053, 7.572], [0.813, 3.534, 10.933], [6.349, 5.993, 7.527], [3.158, 4.12, 9.658], [3.136, 1.773, 13.006], [7.565, 9.588, 9.021], [6.233, 4.165, 5.59], [0.708, 9.04, 10.007], [6.339, 5.727, 5.92], [6.504, 0.295, 8.795], [4.976, 0.66, 9.294], [2.107, 8.002, 13.252], [2.498, 0.951, 5.905], [7.126, 8.416, 8.002], [6.422, 2.822, 6.458], [9.533, 4.225, 5.695], [9.481, 7.866, 11.772], [5.586, 7.25, 9.811], [3.574, 3.089, 12.071], [4.427, 10.038, 10.321], [5.906, 7.376, 8.232], [0.179, 10.402, 18.982], [10.099, 5.575, 18.692], [0.03, 9.35, 20.961], [8.827, 7.025, 24.216], [5.423, 6.399, 20.784], [1.823, 8.279, 22.632], [0.485, 10.071, 17.053], [1.826, 0.305, 22.826], [3.576, 9.691, 23.115], [5.326, 8.279, 22.634], [5.378, 3.477, 20.124], [0.079, 5.875, 24.639], [3.576, 3.068, 24.587], [8.826, 5.553, 22.83], [0.076, 8.315, 24.588], [5.324, 3.029, 22.63], [7.072, 3.067, 24.586], [7.075, 8.318, 24.591], [3.577, 0.628, 24.64], [8.865, 9.355, 18.84], [9.422, 1.524, 19.2], [4.217, 7.546, 17.8], [3.576, 4.44, 23.115], [0.076, 9.69, 23.118], [1.514, 6.029, 19.298], [3.079, 7.0, 13.97], [0.076, 3.067, 24.585], [7.075, 0.628, 24.645], [1.826, 3.03, 22.63], [9.921, 6.829, 20.416], [0.196, 3.779, 20.793], [3.577, 5.878, 24.643], [4.093, 1.935, 20.354], [8.825, 8.28, 22.634], [5.328, 0.304, 22.826], [10.441, 8.367, 16.011], [3.547, 7.229, 20.41], [5.325, 5.554, 22.827], [1.927, 6.262, 16.627], [7.075, 9.69, 23.12], [5.083, 5.337, 19.134], [1.827, 7.025, 24.214], [5.502, 0.447, 20.496], [2.696, 3.774, 18.642], [8.798, 2.902, 20.416], [8.825, 0.303, 22.831], [7.089, 9.778, 21.076], [5.326, 1.775, 24.214], [6.857, 2.042, 20.485], [8.826, 1.776, 24.215], [5.325, 7.025, 24.216], [7.074, 5.878, 24.64], [3.687, 4.403, 21.078], [3.706, 8.872, 19.141], [3.882, 9.766, 20.999], [0.076, 0.628, 24.641], [1.827, 1.777, 24.214], [6.882, 7.378, 19.975], [1.72, 8.835, 19.141], [1.317, 7.579, 20.644], [7.074, 4.441, 23.115], [10.203, 6.346, 14.991], [0.077, 4.441, 23.115], [3.204, 2.191, 14.529], [6.766, 4.697, 21.059], [9.725, 7.076, 17.532], [8.546, 8.422, 20.489], [1.829, 5.555, 22.824], [3.252, 5.749, 18.16], [3.572, 8.318, 24.586], [8.825, 3.029, 22.632], [2.134, 2.949, 20.35], [10.247, 5.156, 12.502], [3.278, 1.893, 16.966], [8.946, 9.897, 13.092], [0.786, 5.303, 15.764], [8.644, 2.486, 16.849], [8.632, 4.216, 18.998], [1.618, 1.277, 19.42], [1.654, 1.384, 12.411], [6.34, 3.335, 15.576], [10.492, 4.312, 17.014], [8.728, 8.979, 15.498], [4.132, 4.874, 13.968], [1.405, 4.341, 14.573], [7.031, 7.996, 17.25], [7.011, 5.455, 16.97], [1.43, 7.216, 11.938], [5.124, 10.229, 18.669], [5.885, 4.235, 16.894], [4.223, 4.738, 16.588]]}, "structure_after_r2SCAN": {"cell_angstrom": [10.5, 10.5, 30.0], "elements": "Si O O O O O O O O O Si Si O Si O O O O O Si O O Si Si Si O O Si O O O O O Si Si Si Si O O O Si O Si O O Si O Si O O O O O O O Si Si O O Si O Si Si O O Si O O O O O Si Hf Hf O Hf Hf O O O Hf O Hf O O O O O O O O O O O Hf Hf O O O O O O O O O O O Hf O O O Hf O Hf Hf O Hf O O Hf O Hf Hf O O Hf O O Hf O O Hf Hf O Hf O O O Hf O Hf O O Hf Ba Ba Ba V Ba O O O O O O Ba O Ba O O O V O", "tags": "0100100000001111101000011001101000111101010101101010101100100110000111101112121222122222222111221122211212211212121112121222111221112121111212211111111111111111111", "positions_angstrom": [[1.001, 0.464, 6.353], [0.074, 0.989, 10.359], [0.733, 9.462, 5.726], [10.414, 1.648, 6.012], [2.856, 9.134, 12.27], [9.079, 9.995, 8.69], [3.467, 5.588, 7.565], [7.79, 6.24, 5.365], [2.524, 7.428, 5.74], [0.857, 7.606, 7.678], [3.625, 1.691, 6.817], [9.263, 5.832, 5.948], [7.186, 1.196, 12.574], [4.267, 9.753, 11.898], [9.572, 2.183, 12.421], [7.59, 3.954, 12.252], [6.954, 6.477, 11.792], [1.061, 4.887, 7.915], [1.047, 8.75, 14.2], [0.24, 6.236, 8.308], [2.949, 3.075, 7.303], [9.174, 3.035, 8.045], [0.988, 7.881, 6.076], [6.888, 4.967, 11.165], [4.214, 3.417, 10.619], [4.939, 6.402, 5.417], [7.831, 2.153, 5.987], [0.478, 2.105, 11.49], [0.128, 6.445, 9.886], [4.55, 7.909, 7.497], [4.932, 2.128, 9.99], [6.599, 3.22, 8.045], [0.977, 0.293, 7.959], [2.572, 4.368, 8.178], [7.988, 2.345, 11.902], [0.094, 10.334, 9.243], [0.269, 7.737, 10.902], [7.406, 8.986, 10.54], [10.41, 6.859, 5.355], [5.463, 8.644, 12.205], [3.802, 6.824, 6.532], [7.959, 2.34, 10.257], [9.294, 2.764, 6.421], [7.752, 4.834, 9.789], [5.089, 1.95, 6.149], [6.366, 7.859, 11.106], [5.339, 4.544, 10.999], [7.906, 3.385, 9.022], [6.116, 3.024, 18.024], [3.947, 0.714, 8.05], [4.262, 0.64, 12.713], [9.305, 6.053, 7.572], [0.757, 3.556, 10.997], [6.349, 5.993, 7.527], [3.122, 4.11, 9.669], [3.121, 1.774, 13.017], [7.565, 9.588, 9.021], [6.233, 4.165, 5.59], [0.678, 9.041, 10.029], [6.339, 5.727, 5.92], [6.504, 0.295, 8.795], [4.985, 0.67, 9.282], [2.138, 8.009, 13.208], [2.498, 0.951, 5.905], [7.126, 8.416, 8.002], [6.422, 2.822, 6.458], [9.533, 4.225, 5.695], [9.46, 7.835, 11.772], [5.592, 7.252, 9.815], [3.568, 3.055, 12.05], [4.448, 10.053, 10.312], [5.906, 7.376, 8.232], [0.41, 10.434, 18.956], [10.311, 5.633, 18.638], [0.27, 9.374, 20.916], [9.075, 7.009, 24.169], [5.66, 6.393, 20.735], [2.071, 8.264, 22.585], [0.708, 10.124, 17.032], [2.074, 0.289, 22.779], [3.824, 9.676, 23.068], [5.574, 8.264, 22.587], [5.634, 3.493, 19.997], [0.327, 5.86, 24.592], [3.824, 3.053, 24.54], [9.074, 5.537, 22.783], [0.324, 8.299, 24.541], [5.572, 3.013, 22.583], [7.32, 3.052, 24.539], [7.323, 8.302, 24.544], [3.825, 0.613, 24.593], [9.092, 9.406, 18.803], [9.671, 1.579, 19.167], [4.426, 7.586, 17.751], [3.824, 4.424, 23.068], [0.324, 9.674, 23.071], [1.738, 6.061, 19.23], [3.143, 7.054, 13.944], [0.325, 3.051, 24.538], [7.323, 0.612, 24.598], [2.074, 3.014, 22.583], [10.157, 6.859, 20.36], [0.438, 3.804, 20.765], [3.825, 5.862, 24.596], [4.351, 1.959, 20.244], [9.073, 8.264, 22.587], [5.576, 0.288, 22.779], [10.571, 8.459, 15.983], [3.782, 7.253, 20.346], [5.573, 5.538, 22.78], [2.142, 6.285, 16.558], [7.324, 9.674, 23.073], [5.307, 5.361, 19.064], [2.076, 7.009, 24.167], [5.749, 0.466, 20.469], [2.935, 3.805, 18.594], [9.04, 2.945, 20.374], [9.073, 0.288, 22.784], [7.339, 9.798, 21.034], [5.575, 1.759, 24.167], [7.098, 2.069, 20.394], [9.074, 1.76, 24.168], [5.573, 7.009, 24.169], [7.322, 5.863, 24.593], [3.948, 4.409, 21.024], [3.938, 8.903, 19.103], [4.126, 9.785, 20.96], [0.325, 0.612, 24.594], [2.075, 1.761, 24.166], [7.123, 7.382, 19.942], [1.954, 8.874, 19.094], [1.557, 7.596, 20.586], [7.322, 4.425, 23.068], [10.338, 6.451, 14.974], [0.325, 4.425, 23.068], [3.243, 2.233, 14.527], [6.995, 4.697, 21.0], [9.921, 7.142, 17.504], [8.78, 8.444, 20.433], [2.077, 5.539, 22.776], [3.472, 5.779, 18.083], [3.82, 8.303, 24.538], [9.073, 3.014, 22.584], [2.386, 2.986, 20.297], [10.147, 5.187, 12.527], [3.48, 1.881, 16.978], [8.984, 9.914, 13.045], [0.948, 5.393, 15.694], [8.834, 2.571, 16.854], [8.861, 4.251, 18.953], [1.861, 1.323, 19.359], [1.614, 1.405, 12.466], [6.538, 3.447, 15.43], [10.683, 4.394, 16.957], [8.873, 9.113, 15.498], [4.168, 4.873, 13.908], [1.485, 4.429, 14.463], [7.156, 8.088, 17.21], [7.206, 5.53, 16.892], [1.398, 7.187, 11.956], [5.398, 10.222, 18.648], [6.092, 4.302, 16.773], [4.411, 4.771, 16.511]]}, "run_times": ["melt and quench of 2 cells with the learned potential PET-MAD, 64 runs (163 atoms): 2,195 to 5,053 s each on 4 vCPUs (AMD EPYC, Intel Xeon).", "r²SCAN relaxation, 128 runs (163 atoms): 127 to 901 s each on 16 vCPUs (AMD EPYC, Intel Xeon).", "HSE06 single point, 4 runs (163 atoms): 440 to 866 s each on 16 vCPUs (AMD EPYC, Intel Xeon)."]}